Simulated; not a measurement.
{"property": "adsorption energy beyond DFT", "adsorbate": "HF", "adsorbate_name": "hydrogen fluoride", "adsorbate_formula": "HF", "surface": "bare Al(111)", "series": ["Adsorption of the hydrides of C, N, O and F on bare Al(111), changing the element", "Adsorption of the hydrogen halides on bare Al(111), changing the halogen", "Adsorption of fluorinating gases on bare Al(111), changing the gas", "Adsorption of HF on the close-packed faces of bare metals, changing the metal"], "definition": "The energy of the slab with one adsorbate, less those of the relaxed clean slab and the free adsorbate, so that a negative one means binding. It has no zero-point, thermal or spin–orbit term.", "slab": "The slab was cut from the bulk crystal, with 4 atomic layers. The lowest 2 are held at the bulk's places. Its cell has 64 Al, and one adsorbate on one side, which is 0.91 per nm².", "structures": "A value beyond DFT is from single points on r²SCAN+rVV10's lattice and structures, and not at its own minimum. The structure with the adsorbate is the lowest found in which it stays whole, from poses that learned potentials proposed. No atom of it is within bonding distance of the surface, and it has no ordinary hydrogen bond.", "methods": {"RPA": "Exact exchange and the RPA's correlation on PBEsol's orbitals, with PAW, cutoffs of 570 eV for the orbitals and 200 eV for the response, and the DFT code's own corrections for that cutoff and for the mesh. It takes the whole slab, without spin, in a cell 24 Å high, with a shifted 2×2 mesh, and the free adsorbate in a box. The slab has Fermi–Dirac smearing of 0.1 eV.", "the functionals": "Plane-wave PAW DFT, with a dipole correction and Gaussian smearing of 0.2 eV, extrapolated to none. r²SCAN+rVV10 relaxed the slabs at a cutoff of 570 eV with a shifted 2×2 mesh, and their energies are single points with a Γ-centred 3×3 mesh. rev-vdW-DF2 and vdW-DF2 each relaxed the lowest structure and its references again, with no search of its own (so a looser form may be lower in it) and with the slab scaled to its own lattice, at 510 eV (570 for vdW-DF2). The free adsorbate is in a box, at Γ with 0.01 eV of smearing. The DFT code's cutoffs are the middle of a smooth edge, and its single points have its search for lower electronic states. The slab's runs have no spin."}, "known_errors": {"beyond DFT": "This sort of face and adsorbate is unchecked against measurements. Against 16 measured energies of NH₃ and small organic molecules on Cu, Ag, Au and Pt, RPA erred by 0.12 eV (18%) on average, and missed our marks for changes between like cases; r²SCAN+rVV10 erred by 0.22 eV (31%) in the same cases. In tests of convergence alone, a finer mesh or a higher response cutoff moved the RPA by 0.01 eV (1%) on average.", "the functionals": "Against 16 measured energies of NH₃ and small organic molecules on Cu, Ag, Au and Pt, r²SCAN+rVV10 failed our check. It missed them by 0.22 eV on average (31% of their mean), always binding too strongly, and changes between like cases by 0.22 eV (42%). The other methods' errors in the energies were 11% in rev-vdW-DF2, 34% in vdW-DF2 and 55% in RPBE (4 cases). None of those adsorbates had F. Against the RPA on its own structures, on Cu, Ru, Mo and TiN, r²SCAN+rVV10 bound molecules more strongly by 0.42 eV on average (44%, in 38 cases), and atoms and radicals by 0.45 eV (12%, in 17). rev-vdW-DF2 did so by 21% and 13%. In 70 random cases, two searches that were at least as thorough as this one differed by over 0.05 eV in five (by up to 1.2 eV, or about 50%), and in a sixth only one of them found a minimum with the molecule whole. So a lower structure is missed in a few per cent or more. In 25 cases, 1.3 to 2 times the area moved the energy by 0.02 eV on average (1%), and 0.19 at most. On ten metallic faces two more held layers moved CO's and O's energies by 0.06 eV on average (2%), and by 0.13 at most."}, "adsorption_energy_eV": {"RPA": -0.04, "r²SCAN+rVV10": -0.17, "rev-vdW-DF2": -0.16, "vdW-DF2": -0.16}, "agreement": "All the methods agree on the sign.", "structure": {"about": "In Å, from the slab's nearest atom, with z along the outward normal.", "cell_ang": [[11.281, 0.0, 0.0], [-5.641, 9.77, 0.0], [0.0, 0.0, 24.0]], "adsorbate": ["F -1.50 -0.75 3.29", "H -1.40 -0.81 2.37"], "nearest_atoms_of_the_slab": ["Al 0.00 0.00 0.00", "Al -1.41 -2.45 0.00", "Al -2.83 0.00 -0.01", "Al -1.41 2.44 -0.01", "Al 1.41 -2.44 -0.01", "Al -4.23 -2.44 -0.01", "Al 1.41 2.44 0.00", "Al 2.82 0.00 -0.01", "Al 0.00 -4.89 -0.01", "Al -4.23 2.44 -0.01"]}, "run_times": ["the RPA on PBEsol's orbitals, in the DFT code, 2 runs (64 to 66 atoms): 133 to 177 s each on one H200.", "the RPA on PBEsol's orbitals, in the DFT code (2 atoms): 12 s on one H100."]}